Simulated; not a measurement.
{"formula": "LaMnFeC2", "space_group": "I-4m2", "property": "relaxed structure and formation energy", "method": {"name": "r²SCAN", "program": "dft", "known_error": "On magnetic metals in our tests, it missed measured formation enthalpies by 0.08 eV per atom and volumes by 2% on average. Its competing phases and elements may have used any of our builds. Put on one zero, their energies agreed within 0.13 meV per atom in nine of ten, but about one magnetic run in fifty ended in another state."}, "notes": ["A learned potential took the relaxation's first steps, and DFT finished it. No distortion of lower symmetry was looked for, except any that an order of spins or orbitals brings, so the crystal may be unstable against one.", "The hull is built from a list of measured and predicted phases of these elements, in the same method. Most of those were relaxed by a learned potential and then loosely by DFT, which in a few left the potential's cell as it was.", "In our tests the cohesive energies of 22 transition metals missed by 0.4 eV per atom on average, and a compound carries its elements' errors in proportion.", "The states at the Fermi level are averaged over about 0.1 eV.", "Our list of phases has no other structure of this formula, so none was compared.", "r²SCAN puts the magnetic metals Cr, Fe and Co too low in energy beside many of their compounds, so one that has been made can seem unstable, most of all where that element is among its competing phases. In our tests, the formation energies of CoSb, Co₂P, Zr₂Co, HfCo₂, FeGe, FeSi and Cr₃Si lay about 0.1 to 0.2 eV per atom above measured ones, but those of Pt's alloys with Cr or Fe (CrPt₃, FePt, FePt₃ and Fe₃Pt) lay about as far below.", "r²SCAN can give a metal moments that are too large, or that the real one lacks, and can choose the wrong order."], "values": {"formation_energy_eV_per_atom": -0.135, "energy_above_hull_meV_per_atom": 101, "cohesive_energy_eV_per_atom": 5.55, "band_gap_eV": 0.0, "states_at_fermi_level_per_eV_per_atom": 0.38, "unenhanced_sommerfeld_coefficient_mJ_per_K2_per_mol_of_atoms": 0.9, "density_g_per_cm3": 7.21, "volume_Å3_per_atom": 12.61, "magnetic_order": "ferromagnetic", "kind_of_order_is_decided_in_this_method": true, "net_moment_μB_per_formula_unit": 2.7, "dimensions_of_bonding": 3, "is_polar": false, "nearest_neighbours_Å": {"Fe–C": 1.98, "Mn–C": 1.98, "La–C": 2.95}, "neighbours": {"La": "8 C at 2.95 Å, 4 Mn at 3.22 Å, 4 Fe at 3.22 Å and 4 La at 3.39 Å [LaC₈ cube]", "Mn": "4 C at 1.98 Å, 4 Fe at 2.40 Å and 4 La at 3.22 Å [MnC₄ tetrahedron, angles 106 to 117°]", "Fe": "4 C at 1.98 Å, 4 Mn at 2.40 Å and 4 La at 3.22 Å [FeC₄ tetrahedron, angles 106 to 117°]", "C": "2 Mn at 1.98 Å, 2 Fe at 1.98 Å and 4 La at 2.95 Å"}, "shortest_distances_of_other_pairs_Å": {"Mn–Mn": 3.39, "Fe–Fe": 3.39}, "lowest_mixture_of_other_formulas": [{"formula": "La11Mn3C18", "space_group": "R-3", "share_of_atoms": 0.582, "formation_energy_eV_per_atom": -0.378, "structure_is_from": "the Materials Project"}, {"formula": "Mn2C", "space_group": "Pnnm", "share_of_atoms": 0.218, "formation_energy_eV_per_atom": -0.077, "structure_is_by_analogy": true}, {"formula": "Fe", "share_of_atoms": 0.2}], "energy_above_that_mixture_meV_per_atom": 101}, "structure": {"cell": {"a": 3.391, "c": 10.97}, "sites": [["La", "2a", 0, 0, 0], ["Mn", "2c", 0, 0.5, 0.25], ["Fe", "2d", 0, 0.5, 0.75], ["C", "4e", 0, 0, 0.344]], "relaxed_in": "r²SCAN", "before_relaxation": {"source": "a calculated one from the Alexandria database", "space_group": "I-4m2", "cell": {"a": 3.481, "c": 10.514}, "sites": [["La", "2a", 0, 0, 0], ["Mn", "2c", 0, 0.5, 0.25], ["Fe", "2d", 0, 0.5, 0.75], ["C", "4e", 0, 0, 0.3342]]}}, "notes_on_the_results": {"notes": ["Through its 8 C, La shares faces with 4 La, edges with 4 La, 4 Mn and 4 Fe, and corners with 8 Mn and 8 Fe. Through its 4 C, Mn shares edges with 4 La and 4 Fe, and corners with 8 La and 4 Mn (Mn–C–Mn 117°). Through its 4 C, Fe shares edges with 4 La and 4 Mn, and corners with 8 La and 4 Fe (Fe–C–Fe 117°).", "The formation energy is relative to double hcp La, antiferromagnetic δ-Mn (lower in r²SCAN than its usual form), ferromagnetic bcc Fe and graphite."]}, "run_times": {"relaxation_and_ground_state": ["The learned potential PET-OMat, first guess at the structure, which DFT may not use (5 atoms): 15 s on 4 vCPUs (AMD EPYC).", "r²SCAN single point, 13 runs: from 8 s (5 atoms, 800 k-points, light settings) to 24 s (10 atoms, 400 k-points, spin-polarised, light settings) on 4 vCPUs (AMD EPYC), summing to 3.3 min.", "r²SCAN single point, 4 runs (spin-polarised, light settings): from 12 s (10 atoms, 400 k-points) to 21 s (20 atoms, 256 k-points) on 16 vCPUs (AMD EPYC), summing to 59 s.", "r²SCAN relaxation, 3 runs (5 atoms, spin-polarised): from 11 s (576 k-points, 2 steps) to 40 s (576 k-points, 10 steps) on 4 vCPUs (AMD EPYC), summing to 71 s.", "r²SCAN relaxation, 2 runs (spin-polarised): 25 s (10 atoms, 288 k-points, 8 steps) and 37 s (20 atoms, 144 k-points, 7 steps) on 16 vCPUs (AMD EPYC).", "r²SCAN single point, 3 runs (spin-polarised): from 33 s (5 atoms, 800 k-points, light settings) to 6.0 min (10 atoms, 392 k-points, light settings) on 4 vCPUs (AMD EPYC), summing to 7.5 min.", "r²SCAN single point (20 atoms, 196 k-points, spin-polarised, light settings): 4.6 min on 16 vCPUs (AMD EPYC).", "r²SCAN relaxation, with its SCF unconverged (10 atoms, 256 k-points, spin-polarised, 2 steps): 2.6 min on 16 vCPUs (AMD EPYC).", "r²SCAN relaxation (10 atoms, 256 k-points, spin-polarised, 10 steps): 7.5 min on 16 vCPUs (AMD EPYC).", "r²SCAN single point (20 atoms, 432 k-points, spin-polarised): 29 s on 16 vCPUs (AMD EPYC).", "r²SCAN single point (10 atoms, 726 k-points, spin-polarised): 44 s on 4 vCPUs (AMD EPYC).", "r²SCAN single point with band energies (5 atoms, 1,728 k-points, bands at 278 k-points, spin-polarised): 15 s on 16 vCPUs (AMD EPYC).", "Together these used 5.5 vCPU-hours."]}}